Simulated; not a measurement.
{"material": "amorphous Ge₄₀Sb₂₉Se₃₁", "nominal_atomic_percent": {"Ge": 40.0, "Sb": 29.0, "Se": 31.0}, "how_its_cells_were_made": "A learned potential (a NEP) cooled 6 melts of about 100 atoms (starting temperature 1200 K) at 0.7 K/ps, under 0.3 GPa, and another, PET-MAD, annealed them. VASP, in r²SCAN+rVV10 without spin, then relaxed each glass's atoms and volume at 0 K. The melts were cooled under a load, which was chosen to bring six trial glasses near their measured densities. So fast a quench leaves more disorder than a real glass has, and the composition may really crystallise or unmix.", "cell": "Number 4 of 6. One cell's values scatter about the glass's.", "atoms_in_the_cell": {"Ge": 41, "Sb": 30, "Se": 32}, "structure": {"method": "A learned potential's quench, last relaxed in r²SCAN+rVV10 by our DFT code.", "cubic_cell_side_angstrom": 14.193, "positions_angstrom": {"Ge": [[3.13, 7.58, 5.85], [3.82, 11.65, 0.89], [2.54, 10.5, 7.56], [11.94, 0.33, 1.4], [6.57, 13.94, 13.62], [0.14, 0.51, 4.29], [0.28, 4.24, 11.78], [10.68, 6.56, 2.48], [2.6, 13.87, 9.61], [8.22, 9.06, 0.16], [12.08, 1.14, 5.05], [3.41, 9.27, 12.4], [7.52, 5.96, 9.54], [4.26, 12.13, 6.75], [4.44, 11.34, 4.4], [11.21, 13.36, 6.39], [14.17, 10.85, 10.95], [9.42, 0.59, 8.06], [13.33, 3.36, 13.72], [2.84, 9.48, 4.31], [2.37, 5.91, 2.47], [10.92, 1.35, 9.85], [1.42, 6.13, 12.88], [6.47, 9.64, 7.82], [7.06, 3.78, 13.4], [0.83, 13.01, 5.92], [7.34, 6.75, 5.32], [6.58, 12.13, 7.54], [8.98, 13.83, 13.13], [9.9, 10.1, 12.61], [1.95, 2.74, 10.79], [5.22, 3.74, 4.45], [10.15, 1.67, 12.31], [12.78, 9.15, 1.71], [5.46, 3.29, 10.57], [0.8, 10.67, 4.99], [1.01, 5.69, 8.72], [13.47, 11.2, 3.12], [9.9, 8.55, 9.05], [4.06, 5.92, 4.27], [6.28, 3.45, 6.73]], "Sb": [[13.66, 7.95, 13.45], [2.9, 0.19, 6.9], [0.64, 6.71, 6.28], [4.62, 13.55, 11.65], [2.27, 7.33, 10.65], [7.21, 13.95, 9.42], [1.97, 8.52, 1.98], [13.86, 9.36, 7.0], [13.25, 2.23, 8.61], [1.59, 2.73, 4.92], [7.32, 4.09, 2.68], [0.21, 4.38, 2.93], [8.31, 12.45, 5.49], [4.12, 8.39, 8.19], [9.35, 5.1, 4.54], [8.4, 1.4, 2.45], [12.87, 4.92, 9.82], [9.21, 12.25, 10.99], [12.07, 5.7, 0.22], [4.37, 8.18, 0.47], [10.11, 5.69, 12.29], [3.54, 5.37, 0.13], [6.92, 10.87, 3.44], [10.14, 12.58, 0.98], [11.1, 2.36, 2.93], [8.78, 2.61, 6.4], [3.96, 2.14, 12.42], [0.14, 13.47, 1.92], [7.11, 0.75, 4.91], [11.19, 9.06, 5.85]], "Se": [[12.4, 1.14, 13.29], [2.32, 3.72, 8.55], [0.66, 0.67, 10.72], [7.57, 8.56, 9.78], [11.0, 8.37, 11.23], [2.94, 13.5, 13.67], [6.34, 12.09, 0.99], [3.71, 2.16, 3.51], [13.33, 13.01, 7.62], [5.29, 2.03, 8.43], [6.09, 5.89, 7.32], [3.32, 12.88, 2.99], [7.77, 9.07, 5.85], [5.99, 1.81, 0.49], [10.15, 8.88, 1.82], [0.9, 2.77, 1.0], [8.05, 6.87, 13.32], [10.48, 6.8, 7.66], [11.81, 11.18, 13.67], [1.32, 10.38, 13.02], [10.46, 10.58, 8.04], [2.13, 11.47, 9.76], [9.5, 3.42, 13.95], [11.55, 13.3, 10.51], [12.24, 3.19, 6.33], [11.44, 11.58, 4.39], [14.16, 8.46, 10.24], [7.74, 2.91, 11.08], [12.66, 7.45, 3.61], [5.15, 10.5, 11.51], [5.28, 5.67, 10.62], [5.93, 7.18, 3.39]]}}, "density": {"method": "The volume that VASP's r²SCAN+rVV10 gave after the learned potential's quench.", "known_error": "It was about 4% under the measured density in 32 chalcogenide glasses and films.", "g_per_cm3": 5.32}, "thermal_conductivity": {"method": "Calculated by the harmonic theory of Allen and Feldman, in r²SCAN+rVV10 without spin, by our plane-wave PAW DFT code. That relaxed the cell's atoms again at its volume, to 0.003 eV/Å, and found its force constants by perturbation theory, at 300 eV and Γ. They were interpolated to 4×4×4 wavevectors. The long-ranged forces of the Born charges are left out in this cell, where the filled and empty levels at that k-point, which may be a defect's, lie within 0.5 eV, and the levels there are smeared by 0.05 eV. A mode's diffusivity sums its couplings to the others by the heat flux, and we gave that sum's delta function a Gaussian's standard deviation of 0.38 meV, which is four spacings of the lower half of the modes. The modes have Bose–Einstein statistics, and the structure is frozen at every temperature. Anharmonicity, the long free paths of sound waves, any electrons' heat and a film's interfaces are left out.", "known_error": "It usually reads low, and it failed its check on changes. For about 35 chalcogenide glasses and films at room temperature, it gave a median of about 0.75 of the measured value, and 0.6 to 1.15 for eight in ten. Most bulk selenides read about 0.7, as did Ge₂Sb₂Te₅, the best-measured film, while one laboratory's films and two Te-rich glasses mostly read high. It followed the changes among bulk Ge–Ga–Se glasses, but among like tellurides it did worse than assuming none. Other temperatures are unchecked, and many such glasses soften or crystallise below 600 K.", "at_300_k_w_per_m_k": 0.177, "along_x_y_and_z_at_300_k_w_per_m_k": [0.167, 0.18, 0.183], "by_temperature_w_per_m_k": {"100 K": 0.162, "150 K": 0.171, "200 K": 0.174, "250 K": 0.176, "300 K": 0.177, "400 K": 0.178, "500 K": 0.178, "600 K": 0.179}}, "run_times": ["r²SCAN+rVV10 relaxation, perturbation theory and Allen–Feldman sums in our DFT code (103 atoms): 1,009 s on 16 vCPUs (AMD EPYC)."]}